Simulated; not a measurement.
{"material": "amorphous Nb₀.₈Zr₀.₂O₂.₄ on GaN", "family": "amorphous insulators on GaN and silicon carbide", "design": {"channel": "GaN", "host": "Nb", "guest": "Zr", "share": 0.2, "nitrogen": 0}, "what": "one periodic stack of amorphous Nb₀.₈Zr₀.₂O₂.₄ and GaN(0001), with two interfaces", "formula": "Ga120Nb24Zr6H18N120O81", "method": "Quenched from the melt with the learned potential PET-MAD, and partly relaxed in r²SCAN with the channel's inner planes held. The barriers use this stack's line-up, HSE06 edges for the channel, and dielectric-dependent PBE0 edges for the vibrating glass. The channel is two mirrored halves, whose backs are capped with hydrogen and face each other across a gap.", "check_against_measurements": {"summary": "Barriers for holes were compared with 18 photoemission values from three groups, mostly of simple oxides on GaN. A change of insulator within one group's values was 0.63 eV off, against 1.03 eV for predicting no change, but among the metal oxides alone it was hardly better than predicting no change. Barriers for electrons failed the same check (1.6 eV off, no better than no change), and oxynitrides, the interface's own dipole and the other properties are unchecked.", "properties": {"barrier for holes": {"bar": "missed, with an error in a change of 0.63 eV, where 0.5 was allowed and predicting no change gives 1.03", "least_change_taken_as_resolved": "0.65 eV"}}, "failed": {"barrier for electrons": "an error in a change of 1.63 eV, against a bar of 0.50 and 1.60 for predicting no change"}}, "known_limit": "Against 12 measured cases on GaN and SiC, ten of this method's conduction edges were within about 0.8 eV, as often high as low. MgO's was about 3 eV too low, and that of an oxide of Al and Ti 1.5 eV too high. So a change in the barrier for electrons between insulators was no better than predicting none.", "caveats": ["By our own rule, a cell is partly crystallised if its cations' strongest Bragg peak is over half a perfect crystal's. Glassy ones have 0.15 to 0.4 of it, and some lie between.", "The hybrid's gaps of these glasses can miss those of real films by about 2 eV either way. Silica's is 9.9 eV against a measured 8.9 (Afanas'ev and Stesmans, 2000), and MgO's barriers on GaN are 2.3 eV for holes and 0.1 for electrons, against a measured 1.2 and 2.8 (Supardan and colleagues, 2019)."], "quench_ps": 13.8, "partly_crystallised": false, "strongest_bragg_peak_of_the_cations": 0.277, "barriers_ev": {"electrons": 0.587, "holes": 1.377}, "r2scan_gap_at_one_k_point_ev": 2.187, "largest_force_left_ev_angstrom": 0.133, "structure_from_learned_potential": {"lattice_angstrom": [[9.567, 5.524, 0.0], [-9.567, 5.524, 0.0], [0.0, 0.0, 52.815]], "sites_fractional": [["Ga", 0.9949, 0.4977, 0.5317], ["Ga", 0.167, 0.8347, 0.5306], ["Ga", 0.999, 0.9982, 0.5289], ["Ga", 0.1628, 0.3366, 0.5305], ["Ga", 0.3315, 0.6654, 0.5314], ["Ga", 0.3322, 0.1706, 0.5353], ["Ga", 0.5037, 0.5074, 0.5321], ["Ga", 0.6678, 0.8366, 0.5309], ["Ga", 0.4968, 0.0032, 0.5335], ["Ga", 0.6675, 0.3379, 0.5328], ["Ga", 0.8337, 0.6697, 0.5295], ["Ga", 0.8329, 0.1653, 0.5294], ["N", 0.1638, 0.6641, 0.5197], ["N", 0.3317, 0.0052, 0.5199], ["N", 0.1678, 0.1701, 0.5203], ["N", 0.3341, 0.5005, 0.5193], ["N", 0.4979, 0.8359, 0.5204], ["N", 0.499, 0.3364, 0.5209], ["N", 0.6678, 0.671, 0.5182], ["N", 0.8324, 0.9995, 0.5175], ["N", 0.6653, 0.1693, 0.52], ["N", 0.8314, 0.5004, 0.5189], ["N", 0.0016, 0.8326, 0.5179], ["N", 0.9969, 0.3349, 0.5179], ["Ga", 0.166, 0.6658, 0.4824], ["Ga", 0.3336, 0.0016, 0.4829], ["Ga", 0.1683, 0.1677, 0.4827], ["Ga", 0.334, 0.5002, 0.4823], ["Ga", 0.4998, 0.8343, 0.4828], ["Ga", 0.4996, 0.3334, 0.4833], ["Ga", 0.6666, 0.6671, 0.4818], ["Ga", 0.8329, 0.9996, 0.4813], ["Ga", 0.6659, 0.1671, 0.4827], ["Ga", 0.8328, 0.4991, 0.4821], ["Ga", 0.0004, 0.8328, 0.4815], ["Ga", 0.9996, 0.3338, 0.4816], ["N", 0.0, 0.5, 0.4699], ["N", 0.1667, 0.8333, 0.4699], ["N", 0.0, 0.0, 0.4699], ["N", 0.1667, 0.3333, 0.4699], ["N", 0.3333, 0.6667, 0.4699], ["N", 0.3333, 0.1667, 0.4699], ["N", 0.5, 0.5, 0.4699], ["N", 0.6667, 0.8333, 0.4699], ["N", 0.5, 0.0, 0.4699], ["N", 0.6667, 0.3333, 0.4699], ["N", 0.8333, 0.6667, 0.4699], ["N", 0.8333, 0.1667, 0.4699], ["Ga", 0.0, 0.5, 0.4329], ["Ga", 0.1667, 0.8333, 0.4329], ["Ga", 0.0, 0.0, 0.4329], ["Ga", 0.1667, 0.3333, 0.4329], ["Ga", 0.3333, 0.6667, 0.4329], ["Ga", 0.3333, 0.1667, 0.4329], ["Ga", 0.5, 0.5, 0.4329], ["Ga", 0.6667, 0.8333, 0.4329], ["Ga", 0.5, 0.0, 0.4329], ["Ga", 0.6667, 0.3333, 0.4329], ["Ga", 0.8333, 0.6667, 0.4329], ["Ga", 0.8333, 0.1667, 0.4329], ["N", 0.1667, 0.6667, 0.4208], ["N", 0.3333, 1.0, 0.4208], ["N", 0.1667, 0.1667, 0.4208], ["N", 0.3333, 0.5, 0.4208], ["N", 0.5, 0.8333, 0.4208], ["N", 0.5, 0.3333, 0.4208], ["N", 0.6667, 0.6667, 0.4208], ["N", 0.8333, 1.0, 0.4208], ["N", 0.6667, 0.1667, 0.4208], ["N", 0.8333, 0.5, 0.4208], ["N", 0.0, 0.8333, 0.4208], ["N", 1.0, 0.3333, 0.4208], ["Ga", 0.1667, 0.6667, 0.3837], ["Ga", 0.3333, 1.0, 0.3837], ["Ga", 0.1667, 0.1667, 0.3837], ["Ga", 0.3333, 0.5, 0.3837], ["Ga", 0.5, 0.8333, 0.3837], ["Ga", 0.5, 0.3333, 0.3837], ["Ga", 0.6667, 0.6667, 0.3837], ["Ga", 0.8333, 1.0, 0.3837], ["Ga", 0.6667, 0.1667, 0.3837], ["Ga", 0.8333, 0.5, 0.3837], ["Ga", 0.0, 0.8333, 0.3837], ["Ga", 1.0, 0.3333, 0.3837], ["N", 0.0, 0.5, 0.3716], ["N", 0.1667, 0.8333, 0.3716], ["N", 0.0, 0.0, 0.3716], ["N", 0.1667, 0.3333, 0.3716], ["N", 0.3333, 0.6667, 0.3716], ["N", 0.3333, 0.1667, 0.3716], ["N", 0.5, 0.5, 0.3716], ["N", 0.6667, 0.8333, 0.3716], ["N", 0.5, 0.0, 0.3716], ["N", 0.6667, 0.3333, 0.3716], ["N", 0.8333, 0.6667, 0.3716], ["N", 0.8333, 0.1667, 0.3716], ["Ga", 0.0, 0.5, 0.3345], ["Ga", 0.1667, 0.8333, 0.3345], ["Ga", 0.0, 0.0, 0.3345], ["Ga", 0.1667, 0.3333, 0.3345], ["Ga", 0.3333, 0.6667, 0.3345], ["Ga", 0.3333, 0.1667, 0.3345], ["Ga", 0.5, 0.5, 0.3345], ["Ga", 0.6667, 0.8333, 0.3345], ["Ga", 0.5, 0.0, 0.3345], ["Ga", 0.6667, 0.3333, 0.3345], ["Ga", 0.8333, 0.6667, 0.3345], ["Ga", 0.8333, 0.1667, 0.3345], ["N", 0.1667, 0.6667, 0.3224], ["N", 0.3333, 1.0, 0.3224], ["N", 0.1667, 0.1667, 0.3224], ["N", 0.3333, 0.5, 0.3224], ["N", 0.5, 0.8333, 0.3224], ["N", 0.5, 0.3333, 0.3224], ["N", 0.6667, 0.6667, 0.3224], ["N", 0.8333, 1.0, 0.3224], ["N", 0.6667, 0.1667, 0.3224], ["N", 0.8333, 0.5, 0.3224], ["N", 0.0, 0.8333, 0.3224], ["N", 1.0, 0.3333, 0.3224], ["H", 0.3333, 1.0, 0.3031], ["H", 0.1667, 0.1667, 0.3031], ["H", 0.3333, 0.5, 0.3031], ["H", 0.5, 0.8333, 0.3031], ["H", 0.6667, 0.6667, 0.3031], ["H", 0.6667, 0.1667, 0.3031], ["H", 0.8333, 0.5, 0.3031], ["H", 0.0, 0.8333, 0.3031], ["H", 1.0, 0.3333, 0.3031], ["Ga", 0.0026, 0.5, 0.0002], ["Ga", 0.1644, 0.8326, 0.0009], ["Ga", 0.9982, 0.9984, 0.003], ["Ga", 0.1556, 0.3253, 0.0012], ["Ga", 0.3328, 0.6664, 0.0003], ["Ga", 0.3295, 0.1681, 0.0003], ["Ga", 0.5019, 0.5011, 0.0011], ["Ga", 0.672, 0.8338, 0.9982], ["Ga", 0.4997, 1.0, 0.9995], ["Ga", 0.6578, 0.3297, 0.9994], ["Ga", 0.8342, 0.6656, 0.0006], ["Ga", 0.8287, 0.1719, 0.9988], ["N", 0.1675, 0.6679, 0.0129], ["N", 0.3328, 0.0018, 0.0114], ["N", 0.1649, 0.1659, 0.0135], ["N", 0.3293, 0.4962, 0.011], ["N", 0.5035, 0.8332, 0.011], ["N", 0.4955, 0.3325, 0.013], ["N", 0.668, 0.6678, 0.0124], ["N", 0.831, 0.0048, 0.0114], ["N", 0.6605, 0.1655, 0.0124], ["N", 0.8307, 0.4954, 0.0108], ["N", 0.9996, 0.8307, 0.0136], ["N", 0.9937, 0.3316, 0.0131], ["Ga", 0.1668, 0.6667, 0.0494], ["Ga", 0.3338, 0.0007, 0.0488], ["Ga", 0.1672, 0.167, 0.0499], ["Ga", 0.3328, 0.4994, 0.0488], ["Ga", 0.5012, 0.8337, 0.0485], ["Ga", 0.4997, 0.3329, 0.0494], ["Ga", 0.6672, 0.6675, 0.0492], ["Ga", 0.8322, 0.0011, 0.0488], ["Ga", 0.666, 0.1666, 0.049], ["Ga", 0.8329, 0.4989, 0.0486], ["Ga", 0.0003, 0.8326, 0.0499], ["Ga", 0.9985, 0.3326, 0.0494], ["N", 0.0, 0.5, 0.0613], ["N", 0.1667, 0.8333, 0.0613], ["N", 0.0, 0.0, 0.0613], ["N", 0.1667, 0.3333, 0.0613], ["N", 0.3333, 0.6667, 0.0613], ["N", 0.3333, 0.1667, 0.0613], ["N", 0.5, 0.5, 0.0613], ["N", 0.6667, 0.8333, 0.0613], ["N", 0.5, 0.0, 0.0613], ["N", 0.6667, 0.3333, 0.0613], ["N", 0.8333, 0.6667, 0.0613], ["N", 0.8333, 0.1667, 0.0613], ["Ga", 0.0, 0.5, 0.0983], ["Ga", 0.1667, 0.8333, 0.0983], ["Ga", 0.0, 0.0, 0.0983], ["Ga", 0.1667, 0.3333, 0.0983], ["Ga", 0.3333, 0.6667, 0.0983], ["Ga", 0.3333, 0.1667, 0.0983], ["Ga", 0.5, 0.5, 0.0983], ["Ga", 0.6667, 0.8333, 0.0983], ["Ga", 0.5, 0.0, 0.0983], ["Ga", 0.6667, 0.3333, 0.0983], ["Ga", 0.8333, 0.6667, 0.0983], ["Ga", 0.8333, 0.1667, 0.0983], ["N", 0.1667, 0.6667, 0.1105], ["N", 0.3333, 1.0, 0.1105], ["N", 0.1667, 0.1667, 0.1105], ["N", 0.3333, 0.5, 0.1105], ["N", 0.5, 0.8333, 0.1105], ["N", 0.5, 0.3333, 0.1105], ["N", 0.6667, 0.6667, 0.1105], ["N", 0.8333, 1.0, 0.1105], ["N", 0.6667, 0.1667, 0.1105], ["N", 0.8333, 0.5, 0.1105], ["N", 0.0, 0.8333, 0.1105], ["N", 1.0, 0.3333, 0.1105], ["Ga", 0.1667, 0.6667, 0.1475], ["Ga", 0.3333, 1.0, 0.1475], ["Ga", 0.1667, 0.1667, 0.1475], ["Ga", 0.3333, 0.5, 0.1475], ["Ga", 0.5, 0.8333, 0.1475], ["Ga", 0.5, 0.3333, 0.1475], ["Ga", 0.6667, 0.6667, 0.1475], ["Ga", 0.8333, 1.0, 0.1475], ["Ga", 0.6667, 0.1667, 0.1475], ["Ga", 0.8333, 0.5, 0.1475], ["Ga", 0.0, 0.8333, 0.1475], ["Ga", 1.0, 0.3333, 0.1475], ["N", 0.0, 0.5, 0.1596], ["N", 0.1667, 0.8333, 0.1596], ["N", 0.0, 0.0, 0.1596], ["N", 0.1667, 0.3333, 0.1596], ["N", 0.3333, 0.6667, 0.1596], ["N", 0.3333, 0.1667, 0.1596], ["N", 0.5, 0.5, 0.1596], ["N", 0.6667, 0.8333, 0.1596], ["N", 0.5, 0.0, 0.1596], ["N", 0.6667, 0.3333, 0.1596], ["N", 0.8333, 0.6667, 0.1596], ["N", 0.8333, 0.1667, 0.1596], ["Ga", 0.0, 0.5, 0.1967], ["Ga", 0.1667, 0.8333, 0.1967], ["Ga", 0.0, 0.0, 0.1967], ["Ga", 0.1667, 0.3333, 0.1967], ["Ga", 0.3333, 0.6667, 0.1967], ["Ga", 0.3333, 0.1667, 0.1967], ["Ga", 0.5, 0.5, 0.1967], ["Ga", 0.6667, 0.8333, 0.1967], ["Ga", 0.5, 0.0, 0.1967], ["Ga", 0.6667, 0.3333, 0.1967], ["Ga", 0.8333, 0.6667, 0.1967], ["Ga", 0.8333, 0.1667, 0.1967], ["N", 0.1667, 0.6667, 0.2088], ["N", 0.3333, 1.0, 0.2088], ["N", 0.1667, 0.1667, 0.2088], ["N", 0.3333, 0.5, 0.2088], ["N", 0.5, 0.8333, 0.2088], ["N", 0.5, 0.3333, 0.2088], ["N", 0.6667, 0.6667, 0.2088], ["N", 0.8333, 1.0, 0.2088], ["N", 0.6667, 0.1667, 0.2088], ["N", 0.8333, 0.5, 0.2088], ["N", 0.0, 0.8333, 0.2088], ["N", 1.0, 0.3333, 0.2088], ["H", 0.3333, 1.0, 0.2281], ["H", 0.1667, 0.1667, 0.2281], ["H", 0.3333, 0.5, 0.2281], ["H", 0.5, 0.8333, 0.2281], ["H", 0.6667, 0.6667, 0.2281], ["H", 0.6667, 0.1667, 0.2281], ["H", 0.8333, 0.5, 0.2281], ["H", 0.0, 0.8333, 0.2281], ["H", 1.0, 0.3333, 0.2281], ["O", 0.8565, 0.1533, 0.5637], ["Nb", 0.6704, 0.2088, 0.9407], ["O", 0.7216, 0.8288, 0.9646], ["O", 0.5365, 0.5693, 0.5655], ["O", 0.2997, 0.3915, 0.9389], ["Nb", 0.1122, 0.98, 0.8926], ["O", 0.2757, 0.7453, 0.6122], ["O", 0.49, 0.9839, 0.9634], ["Zr", 0.121, 0.1447, 0.944], ["O", 0.3214, 0.9009, 0.9151], ["O", 0.0891, 0.5619, 0.8804], ["O", 0.5942, 0.3884, 0.714], ["Zr", 0.5163, 0.1869, 0.5888], ["O", 0.1093, 0.4649, 0.61], ["Nb", 0.2317, 0.7374, 0.8902], ["O", 0.3547, 0.4203, 0.7138], ["O", 0.5217, 0.5277, 0.7572], ["Nb", 0.7984, 0.0289, 0.9024], ["Nb", 0.3325, 0.8324, 0.9472], ["O", 0.5901, 0.1092, 0.6208], ["O", 0.1679, 0.8223, 0.5652], ["O", 0.4891, 0.0302, 0.5672], ["O", 0.0556, 0.9218, 0.9268], ["Nb", 0.1667, 0.8204, 0.5997], ["O", 0.7474, 0.1908, 0.7681], ["O", 0.1205, 0.8181, 0.8809], ["Nb", 0.5758, 0.8184, 0.8621], ["O", 0.1234, 0.3726, 0.6896], ["O", 0.2376, 0.1665, 0.9121], ["O", 0.7899, 0.3565, 0.9206], ["O", 0.816, 0.3837, 0.6128], ["Nb", 0.6626, 0.2795, 0.6983], ["O", 0.4486, 0.2543, 0.6174], ["Nb", 0.452, 0.3521, 0.9443], ["O", 0.2747, 0.1004, 0.8703], ["O", 0.0743, 0.1294, 0.6993], ["Zr", 0.9093, 0.3875, 0.8891], ["O", 0.6672, 0.066, 0.9193], ["O", 0.063, 0.1644, 0.5959], ["O", 0.9551, 0.9766, 0.8831], ["Nb", 0.8618, 0.8204, 0.9458], ["O", 0.9775, 0.9623, 0.5629], ["Nb", 0.3074, 0.5917, 0.599], ["O", 0.5154, 0.3887, 0.864], ["Zr", 0.6667, 0.3529, 0.8474], ["O", 0.8069, 0.8656, 0.6076], ["O", 0.9125, 0.2097, 0.8912], ["O", 0.6672, 0.3543, 0.5688], ["Nb", 0.6425, 0.699, 0.5904], ["O", 0.3089, 0.1923, 0.9651], ["O", 0.1941, 0.8292, 0.9659], ["O", 0.0554, 0.5035, 0.9671], ["O", 0.8605, 0.1766, 0.6095], ["O", 0.4942, 0.2119, 0.9234], ["O", 0.8714, 0.6914, 0.9663], ["Nb", 0.9906, 0.3348, 0.5862], ["O", 0.982, 0.6754, 0.6074], ["O", 0.2631, 0.2322, 0.7458], ["Nb", 0.7316, 0.1039, 0.8328], ["O", 0.3851, 0.7692, 0.8701], ["O", 0.8721, 0.1779, 0.659], ["O", 0.5168, 0.4373, 0.9102], ["O", 0.0549, 0.4006, 0.9197], ["O", 0.1329, 0.366, 0.564], ["Nb", 0.4324, 0.233, 0.8879], ["Nb", 0.1712, 0.4749, 0.9454], ["O", 0.7798, 0.7063, 0.9163], ["O", 0.2521, 0.6571, 0.9224], ["O", 0.8136, 0.2934, 0.854], ["O", 0.9056, 0.0344, 0.9307], ["O", 0.5472, 0.1086, 0.7049], ["O", 0.6394, 0.8353, 0.8969], ["O", 0.7853, 0.2012, 0.9658], ["Nb", 0.7581, 0.2256, 0.6337], ["O", 0.5508, 0.1832, 0.8727], ["Nb", 0.1736, 0.2871, 0.7215], ["O", 0.5851, 0.9052, 0.83], ["Nb", 0.0508, 0.2187, 0.6692], ["O", 0.0597, 0.3213, 0.7458], ["O", 0.3251, 0.4326, 0.6046], ["Nb", 0.8187, 0.5352, 0.5906], ["O", 0.5366, 0.4972, 0.9666], ["O", 0.7099, 0.3011, 0.6636], ["O", 0.7835, 0.4995, 0.8752], ["O", 0.6944, 0.8541, 0.5658], ["Nb", 0.8907, 0.324, 0.7498], ["Nb", 0.6901, 0.3266, 0.7872], ["O", 0.3199, 0.6472, 0.5663], ["O", 0.5052, 0.7046, 0.6094], ["Nb", 0.8882, 0.0176, 0.5853], ["O", 0.7076, 0.4507, 0.8128], ["O", 0.9491, 0.4626, 0.567], ["O", 0.0172, 0.9862, 0.9691], ["O", 0.6922, 0.5686, 0.6075], ["O", 0.3474, 0.1934, 0.5706], ["O", 0.0993, 0.2871, 0.9673], ["O", 0.7384, 0.0132, 0.865], ["O", 0.1691, 0.2251, 0.6445], ["O", 0.6326, 0.1944, 0.8163], ["O", 0.5484, 0.2974, 0.7667], ["Zr", 0.6658, 0.5822, 0.8875], ["Zr", 0.2667, 0.2279, 0.6087], ["O", 0.3373, 0.6714, 0.9649], ["O", 0.87, 0.1315, 0.8146], ["O", 0.2073, 0.9918, 0.611], ["O", 0.8328, 0.3299, 0.7175], ["O", 0.6, 0.2987, 0.9655], ["Nb", 0.463, 0.3793, 0.7398], ["O", 0.8725, 0.4536, 0.7701], ["O", 0.6128, 0.6727, 0.8587], ["O", 0.8267, 0.6519, 0.5643]]}, "structure_after_r2scan": {"lattice_angstrom": [[9.567, 5.524, 0.0], [-9.567, 5.524, 0.0], [0.0, 0.0, 52.815]], "sites_fractional": [["Ga", 0.9949, 0.4949, 0.5319], ["Ga", 0.1674, 0.8324, 0.5306], ["Ga", 0.9996, 0.9972, 0.5289], ["Ga", 0.1634, 0.3363, 0.5304], ["Ga", 0.3323, 0.6642, 0.5314], ["Ga", 0.332, 0.1685, 0.5345], ["Ga", 0.5041, 0.5055, 0.5317], ["Ga", 0.6683, 0.8348, 0.5309], ["Ga", 0.4971, 0.0015, 0.533], ["Ga", 0.6676, 0.336, 0.5322], ["Ga", 0.8343, 0.6678, 0.5294], ["Ga", 0.8326, 0.1637, 0.5293], ["N", 0.164, 0.6619, 0.5197], ["N", 0.3314, 0.003, 0.5197], ["N", 0.1676, 0.1693, 0.5202], ["N", 0.335, 0.4996, 0.5192], ["N", 0.499, 0.8345, 0.5203], ["N", 0.4992, 0.3348, 0.5205], ["N", 0.6688, 0.6698, 0.5183], ["N", 0.8329, 0.9981, 0.5176], ["N", 0.6655, 0.1678, 0.5198], ["N", 0.8322, 0.499, 0.5188], ["N", 0.0021, 0.8316, 0.5181], ["N", 0.9965, 0.333, 0.5179], ["Ga", 0.1659, 0.6654, 0.4825], ["Ga", 0.3335, 0.0012, 0.4828], ["Ga", 0.1681, 0.1677, 0.4826], ["Ga", 0.334, 0.5001, 0.4823], ["Ga", 0.5, 0.8341, 0.4828], ["Ga", 0.4997, 0.3333, 0.4831], ["Ga", 0.6668, 0.6672, 0.4818], ["Ga", 0.8329, 0.9995, 0.4814], ["Ga", 0.666, 0.167, 0.4826], ["Ga", 0.8331, 0.4991, 0.4821], ["Ga", 0.0005, 0.8327, 0.4815], ["Ga", 0.9995, 0.3337, 0.4816], ["N", 0.0, 0.5, 0.4699], ["N", 0.1667, 0.8333, 0.4699], ["N", 0.0, 0.0, 0.4699], ["N", 0.1667, 0.3333, 0.4699], ["N", 0.3333, 0.6667, 0.4699], ["N", 0.3333, 0.1667, 0.4699], ["N", 0.5, 0.5, 0.4699], ["N", 0.6667, 0.8333, 0.4699], ["N", 0.5, 0.0, 0.4699], ["N", 0.6667, 0.3333, 0.4699], ["N", 0.8333, 0.6667, 0.4699], ["N", 0.8333, 0.1667, 0.4699], ["Ga", 0.0, 0.5, 0.4329], ["Ga", 0.1667, 0.8333, 0.4329], ["Ga", 0.0, 0.0, 0.4329], ["Ga", 0.1667, 0.3333, 0.4329], ["Ga", 0.3333, 0.6667, 0.4329], ["Ga", 0.3333, 0.1667, 0.4329], ["Ga", 0.5, 0.5, 0.4329], ["Ga", 0.6667, 0.8333, 0.4329], ["Ga", 0.5, 0.0, 0.4329], ["Ga", 0.6667, 0.3333, 0.4329], ["Ga", 0.8333, 0.6667, 0.4329], ["Ga", 0.8333, 0.1667, 0.4329], ["N", 0.1667, 0.6667, 0.4208], ["N", 0.3333, 1.0, 0.4208], ["N", 0.1667, 0.1667, 0.4208], ["N", 0.3333, 0.5, 0.4208], ["N", 0.5, 0.8333, 0.4208], ["N", 0.5, 0.3333, 0.4208], ["N", 0.6667, 0.6667, 0.4208], ["N", 0.8333, 1.0, 0.4208], ["N", 0.6667, 0.1667, 0.4208], ["N", 0.8333, 0.5, 0.4208], ["N", 0.0, 0.8333, 0.4208], ["N", 1.0, 0.3333, 0.4208], ["Ga", 0.1667, 0.6667, 0.3837], ["Ga", 0.3333, 1.0, 0.3837], ["Ga", 0.1667, 0.1667, 0.3837], ["Ga", 0.3333, 0.5, 0.3837], ["Ga", 0.5, 0.8333, 0.3837], ["Ga", 0.5, 0.3333, 0.3837], ["Ga", 0.6667, 0.6667, 0.3837], ["Ga", 0.8333, 1.0, 0.3837], ["Ga", 0.6667, 0.1667, 0.3837], ["Ga", 0.8333, 0.5, 0.3837], ["Ga", 0.0, 0.8333, 0.3837], ["Ga", 1.0, 0.3333, 0.3837], ["N", 0.0, 0.5, 0.3716], ["N", 0.1667, 0.8333, 0.3716], ["N", 0.0, 0.0, 0.3716], ["N", 0.1667, 0.3333, 0.3716], ["N", 0.3333, 0.6667, 0.3716], ["N", 0.3333, 0.1667, 0.3716], ["N", 0.5, 0.5, 0.3716], ["N", 0.6667, 0.8333, 0.3716], ["N", 0.5, 0.0, 0.3716], ["N", 0.6667, 0.3333, 0.3716], ["N", 0.8333, 0.6667, 0.3716], ["N", 0.8333, 0.1667, 0.3716], ["Ga", 0.0, 0.5, 0.3345], ["Ga", 0.1667, 0.8333, 0.3345], ["Ga", 0.0, 0.0, 0.3345], ["Ga", 0.1667, 0.3333, 0.3345], ["Ga", 0.3333, 0.6667, 0.3345], ["Ga", 0.3333, 0.1667, 0.3345], ["Ga", 0.5, 0.5, 0.3345], ["Ga", 0.6667, 0.8333, 0.3345], ["Ga", 0.5, 0.0, 0.3345], ["Ga", 0.6667, 0.3333, 0.3345], ["Ga", 0.8333, 0.6667, 0.3345], ["Ga", 0.8333, 0.1667, 0.3345], ["N", 0.1667, 0.6667, 0.3224], ["N", 0.3333, 1.0, 0.3224], ["N", 0.1667, 0.1667, 0.3224], ["N", 0.3333, 0.5, 0.3224], ["N", 0.5, 0.8333, 0.3224], ["N", 0.5, 0.3333, 0.3224], ["N", 0.6667, 0.6667, 0.3224], ["N", 0.8333, 1.0, 0.3224], ["N", 0.6667, 0.1667, 0.3224], ["N", 0.8333, 0.5, 0.3224], ["N", 0.0, 0.8333, 0.3224], ["N", 1.0, 0.3333, 0.3224], ["H", 0.3333, 1.0, 0.3031], ["H", 0.1667, 0.1667, 0.3031], ["H", 0.3333, 0.5, 0.3031], ["H", 0.5, 0.8333, 0.3031], ["H", 0.6667, 0.6667, 0.3031], ["H", 0.6667, 0.1667, 0.3031], ["H", 0.8333, 0.5, 0.3031], ["H", 0.0, 0.8333, 0.3031], ["H", 1.0, 0.3333, 0.3031], ["Ga", 0.0057, 0.5, 0.9997], ["Ga", 0.1671, 0.833, 0.0006], ["Ga", 0.0007, 0.9989, 0.0028], ["Ga", 0.1583, 0.3258, 0.0012], ["Ga", 0.3354, 0.6671, 0.0001], ["Ga", 0.3321, 0.1685, 0.0004], ["Ga", 0.5042, 0.5016, 0.0011], ["Ga", 0.675, 0.8343, 0.9979], ["Ga", 0.502, 0.0001, 0.9993], ["Ga", 0.661, 0.3307, 0.9993], ["Ga", 0.8369, 0.6659, 0.0004], ["Ga", 0.8308, 0.1722, 0.9989], ["N", 0.1698, 0.6683, 0.0127], ["N", 0.3352, 0.002, 0.0113], ["N", 0.1674, 0.1662, 0.0135], ["N", 0.3318, 0.497, 0.011], ["N", 0.5063, 0.8337, 0.0109], ["N", 0.4982, 0.333, 0.0129], ["N", 0.6708, 0.6684, 0.0122], ["N", 0.8335, 0.0051, 0.0113], ["N", 0.6626, 0.1661, 0.0122], ["N", 0.8339, 0.4961, 0.0106], ["N", 0.0021, 0.831, 0.0134], ["N", 0.9963, 0.3318, 0.013], ["Ga", 0.1669, 0.6668, 0.0493], ["Ga", 0.3339, 0.0005, 0.0488], ["Ga", 0.1674, 0.167, 0.0498], ["Ga", 0.333, 0.4995, 0.0488], ["Ga", 0.5016, 0.8338, 0.0485], ["Ga", 0.4999, 0.333, 0.0494], ["Ga", 0.6677, 0.6677, 0.0491], ["Ga", 0.8324, 0.0011, 0.0487], ["Ga", 0.6661, 0.1666, 0.0489], ["Ga", 0.8334, 0.499, 0.0485], ["Ga", 0.0005, 0.8326, 0.0498], ["Ga", 0.9988, 0.3328, 0.0494], ["N", 0.0, 0.5, 0.0613], ["N", 0.1667, 0.8333, 0.0613], ["N", 0.0, 0.0, 0.0613], ["N", 0.1667, 0.3333, 0.0613], ["N", 0.3333, 0.6667, 0.0613], ["N", 0.3333, 0.1667, 0.0613], ["N", 0.5, 0.5, 0.0613], ["N", 0.6667, 0.8333, 0.0613], ["N", 0.5, 0.0, 0.0613], ["N", 0.6667, 0.3333, 0.0613], ["N", 0.8333, 0.6667, 0.0613], ["N", 0.8333, 0.1667, 0.0613], ["Ga", 0.0, 0.5, 0.0983], ["Ga", 0.1667, 0.8333, 0.0983], ["Ga", 0.0, 0.0, 0.0983], ["Ga", 0.1667, 0.3333, 0.0983], ["Ga", 0.3333, 0.6667, 0.0983], ["Ga", 0.3333, 0.1667, 0.0983], ["Ga", 0.5, 0.5, 0.0983], ["Ga", 0.6667, 0.8333, 0.0983], ["Ga", 0.5, 0.0, 0.0983], ["Ga", 0.6667, 0.3333, 0.0983], ["Ga", 0.8333, 0.6667, 0.0983], ["Ga", 0.8333, 0.1667, 0.0983], ["N", 0.1667, 0.6667, 0.1105], ["N", 0.3333, 1.0, 0.1105], ["N", 0.1667, 0.1667, 0.1105], ["N", 0.3333, 0.5, 0.1105], ["N", 0.5, 0.8333, 0.1105], ["N", 0.5, 0.3333, 0.1105], ["N", 0.6667, 0.6667, 0.1105], ["N", 0.8333, 1.0, 0.1105], ["N", 0.6667, 0.1667, 0.1105], ["N", 0.8333, 0.5, 0.1105], ["N", 0.0, 0.8333, 0.1105], ["N", 1.0, 0.3333, 0.1105], ["Ga", 0.1667, 0.6667, 0.1475], ["Ga", 0.3333, 1.0, 0.1475], ["Ga", 0.1667, 0.1667, 0.1475], ["Ga", 0.3333, 0.5, 0.1475], ["Ga", 0.5, 0.8333, 0.1475], ["Ga", 0.5, 0.3333, 0.1475], ["Ga", 0.6667, 0.6667, 0.1475], ["Ga", 0.8333, 1.0, 0.1475], ["Ga", 0.6667, 0.1667, 0.1475], ["Ga", 0.8333, 0.5, 0.1475], ["Ga", 0.0, 0.8333, 0.1475], ["Ga", 1.0, 0.3333, 0.1475], ["N", 0.0, 0.5, 0.1596], ["N", 0.1667, 0.8333, 0.1596], ["N", 0.0, 0.0, 0.1596], ["N", 0.1667, 0.3333, 0.1596], ["N", 0.3333, 0.6667, 0.1596], ["N", 0.3333, 0.1667, 0.1596], ["N", 0.5, 0.5, 0.1596], ["N", 0.6667, 0.8333, 0.1596], ["N", 0.5, 0.0, 0.1596], ["N", 0.6667, 0.3333, 0.1596], ["N", 0.8333, 0.6667, 0.1596], ["N", 0.8333, 0.1667, 0.1596], ["Ga", 0.0, 0.5, 0.1967], ["Ga", 0.1667, 0.8333, 0.1967], ["Ga", 0.0, 0.0, 0.1967], ["Ga", 0.1667, 0.3333, 0.1967], ["Ga", 0.3333, 0.6667, 0.1967], ["Ga", 0.3333, 0.1667, 0.1967], ["Ga", 0.5, 0.5, 0.1967], ["Ga", 0.6667, 0.8333, 0.1967], ["Ga", 0.5, 0.0, 0.1967], ["Ga", 0.6667, 0.3333, 0.1967], ["Ga", 0.8333, 0.6667, 0.1967], ["Ga", 0.8333, 0.1667, 0.1967], ["N", 0.1667, 0.6667, 0.2088], ["N", 0.3333, 1.0, 0.2088], ["N", 0.1667, 0.1667, 0.2088], ["N", 0.3333, 0.5, 0.2088], ["N", 0.5, 0.8333, 0.2088], ["N", 0.5, 0.3333, 0.2088], ["N", 0.6667, 0.6667, 0.2088], ["N", 0.8333, 1.0, 0.2088], ["N", 0.6667, 0.1667, 0.2088], ["N", 0.8333, 0.5, 0.2088], ["N", 0.0, 0.8333, 0.2088], ["N", 1.0, 0.3333, 0.2088], ["H", 0.3333, 1.0, 0.2281], ["H", 0.1667, 0.1667, 0.2281], ["H", 0.3333, 0.5, 0.2281], ["H", 0.5, 0.8333, 0.2281], ["H", 0.6667, 0.6667, 0.2281], ["H", 0.6667, 0.1667, 0.2281], ["H", 0.8333, 0.5, 0.2281], ["H", 0.0, 0.8333, 0.2281], ["H", 1.0, 0.3333, 0.2281], ["O", 0.8508, 0.1484, 0.5637], ["Nb", 0.6822, 0.2144, 0.9403], ["O", 0.7282, 0.8311, 0.9643], ["O", 0.5383, 0.5615, 0.5653], ["O", 0.3076, 0.3899, 0.9382], ["Nb", 0.1237, 0.9768, 0.8931], ["O", 0.2777, 0.7363, 0.6114], ["O", 0.4966, 0.985, 0.9633], ["Zr", 0.1293, 0.144, 0.9438], ["O", 0.3273, 0.9011, 0.9148], ["O", 0.1018, 0.5608, 0.8795], ["O", 0.5807, 0.3588, 0.714], ["Zr", 0.5143, 0.183, 0.5879], ["O", 0.1094, 0.4573, 0.6102], ["Nb", 0.2426, 0.7359, 0.8899], ["O", 0.3464, 0.3969, 0.7129], ["O", 0.5122, 0.5082, 0.756], ["Nb", 0.8103, 0.0329, 0.902], ["Nb", 0.3395, 0.8341, 0.947], ["O", 0.5886, 0.1017, 0.6192], ["O", 0.1681, 0.8157, 0.5651], ["O", 0.4891, 0.0262, 0.5667], ["O", 0.064, 0.9207, 0.9272], ["Nb", 0.1697, 0.8123, 0.5995], ["O", 0.7396, 0.1697, 0.7698], ["O", 0.1275, 0.8132, 0.881], ["Nb", 0.5888, 0.8178, 0.8623], ["O", 0.119, 0.3524, 0.6882], ["O", 0.2503, 0.1638, 0.9126], ["O", 0.8016, 0.3627, 0.9202], ["O", 0.8193, 0.3709, 0.6115], ["Nb", 0.6342, 0.2446, 0.6959], ["O", 0.4439, 0.2467, 0.6167], ["Nb", 0.4594, 0.3516, 0.9446], ["O", 0.288, 0.0955, 0.8709], ["O", 0.0634, 0.1079, 0.6989], ["Zr", 0.921, 0.3893, 0.8885], ["O", 0.6815, 0.0745, 0.9187], ["O", 0.0629, 0.1701, 0.593], ["O", 0.9712, 0.98, 0.8831], ["Nb", 0.8687, 0.8215, 0.9458], ["O", 0.9785, 0.9624, 0.563], ["Nb", 0.3097, 0.582, 0.5983], ["O", 0.5274, 0.3832, 0.8644], ["Zr", 0.6738, 0.3454, 0.8468], ["O", 0.8083, 0.8579, 0.6071], ["O", 0.9257, 0.2124, 0.8906], ["O", 0.6658, 0.3498, 0.5681], ["Nb", 0.6457, 0.6882, 0.5905], ["O", 0.3162, 0.1905, 0.9651], ["O", 0.2, 0.8288, 0.9657], ["O", 0.062, 0.5029, 0.9668], ["O", 0.8602, 0.1612, 0.6099], ["O", 0.5039, 0.206, 0.9238], ["O", 0.8751, 0.6902, 0.9661], ["Nb", 0.9919, 0.3258, 0.5869], ["O", 0.9853, 0.6668, 0.6068], ["O", 0.2503, 0.2126, 0.7455], ["Nb", 0.7448, 0.1022, 0.8324], ["O", 0.3973, 0.7698, 0.8699], ["O", 0.8622, 0.1623, 0.6592], ["O", 0.5327, 0.4328, 0.9108], ["O", 0.0658, 0.4031, 0.9195], ["O", 0.1332, 0.3722, 0.5633], ["Nb", 0.445, 0.2273, 0.8886], ["Nb", 0.1799, 0.4758, 0.9454], ["O", 0.7891, 0.7108, 0.9159], ["O", 0.2606, 0.6588, 0.9222], ["O", 0.8248, 0.2912, 0.8533], ["O", 0.9155, 0.0357, 0.9304], ["O", 0.4986, 0.0769, 0.6977], ["O", 0.6455, 0.8428, 0.8972], ["O", 0.7942, 0.2036, 0.9657], ["Nb", 0.7547, 0.2132, 0.633], ["O", 0.5636, 0.1782, 0.8731], ["Nb", 0.1633, 0.2663, 0.7207], ["O", 0.5987, 0.9024, 0.83], ["Nb", 0.0392, 0.1956, 0.6686], ["O", 0.0449, 0.3037, 0.7432], ["O", 0.3202, 0.4193, 0.6035], ["Nb", 0.8243, 0.5274, 0.5896], ["O", 0.538, 0.4978, 0.9666], ["O", 0.6999, 0.2859, 0.6625], ["O", 0.7968, 0.4952, 0.8743], ["O", 0.6954, 0.8476, 0.5659], ["Nb", 0.87, 0.293, 0.7482], ["Nb", 0.6803, 0.3087, 0.7864], ["O", 0.3283, 0.6468, 0.5661], ["O", 0.5066, 0.6906, 0.6093], ["Nb", 0.8817, 0.0108, 0.585], ["O", 0.7058, 0.437, 0.8117], ["O", 0.9479, 0.4581, 0.5669], ["O", 0.0224, 0.9866, 0.9691], ["O", 0.6943, 0.5572, 0.6069], ["O", 0.3452, 0.1865, 0.5698], ["O", 0.1108, 0.289, 0.9671], ["O", 0.7555, 0.0109, 0.8643], ["O", 0.1548, 0.201, 0.6435], ["O", 0.6356, 0.1838, 0.8168], ["O", 0.5318, 0.2719, 0.7672], ["Zr", 0.681, 0.5773, 0.8878], ["Zr", 0.2593, 0.213, 0.6081], ["O", 0.3438, 0.6722, 0.9647], ["O", 0.8805, 0.1323, 0.8132], ["O", 0.2056, 0.9836, 0.6104], ["O", 0.7893, 0.2598, 0.7168], ["O", 0.6107, 0.3052, 0.9651], ["Nb", 0.4515, 0.3565, 0.7395], ["O", 0.8465, 0.4295, 0.7651], ["O", 0.6287, 0.6726, 0.8602], ["O", 0.8299, 0.6478, 0.5641]]}, "definitions": "The barrier for holes is the channel's valence edge less the insulator's, and that for electrons is the insulator's conduction edge less the channel's. By our own rule, the glass's valence edge passes over one filled level for every 20 anions, which in oxides usually puts it 0.2 to 0.7 eV under the highest, and with nitrogen can put it further. Its conduction edge passes over up to as many empty levels that are spread over fewer than ten atoms.", "run_times": ["r²SCAN and HSE06 on the channel's crystal (4 atoms): 11 s on 16 vCPUs (Intel Xeon).", "melt, quench and vibrations of the glass with PET-MAD, 6 runs (102 atoms): 2,192 to 2,818 s each on 4 vCPUs (AMD EPYC).", "r²SCAN relaxation of the glass in the DFT code, 6 runs (102 atoms): 332 to 921 s each on 16 vCPUs (AMD EPYC, Intel Xeon).", "levels of the glass in the DFT code, once with HSE06 and twice with dielectric-dependent PBE0, 6 runs (102 atoms): 300 to 539 s each on 16 vCPUs (AMD EPYC).", "melt and quench of the insulator on the channel with PET-MAD, 10 runs (279 atoms): 757 to 2,147 s each on 16 vCPUs (AMD EPYC, Intel Xeon).", "r²SCAN relaxation of the stack in the DFT code, 10 runs (369 atoms): 416 to 906 s each on 16 vCPUs (AMD EPYC, Intel Xeon)."]}